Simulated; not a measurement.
{"formula": "VFe4Ir", "space_group": "C2/m", "property": "relaxed structure and formation energy", "method": {"name": "r²SCAN", "program": "dft", "known_error": "On magnetic metals in our tests, it missed measured formation enthalpies by 0.08 eV per atom and volumes by 2% on average. Its competing phases and elements may have used any of our builds. Put on one zero, their energies agreed within 0.13 meV per atom in nine of ten, but about one magnetic run in fifty ended in another state."}, "notes": ["A learned potential took the relaxation's first steps, and DFT finished it. No distortion of lower symmetry was looked for, except any that an order of spins or orbitals brings, so the crystal may be unstable against one.", "The values with spin–orbit coupling rest on a further run, with no atom moved and the spins started along c. All the others leave it out.", "The hull is built from a list of measured and predicted phases of these elements, in the same method. Most of those were relaxed by a learned potential and then loosely by DFT, which in a few left the potential's cell as it was.", "In our tests the cohesive energies of 22 transition metals missed by 0.4 eV per atom on average, and a compound carries its elements' errors in proportion.", "The states at the Fermi level are averaged over about 0.1 eV.", "A label such as Fe1 counts that element's sites, in the structure's order.", "The formation energy is relative to bcc V, ferromagnetic bcc Fe and fcc Ir.", "Our list of phases has no other structure of this formula, so none was compared.", "r²SCAN puts the magnetic metals Cr, Fe and Co too low in energy beside many of their compounds, so one that has been made can seem unstable, most of all where that element is among its competing phases. In our tests, the formation energies of CoSb, Co₂P, Zr₂Co, HfCo₂, FeGe, FeSi and Cr₃Si lay about 0.1 to 0.2 eV per atom above measured ones, but those of Pt's alloys with Cr or Fe (CrPt₃, FePt, FePt₃ and Fe₃Pt) lay about as far below.", "r²SCAN can give a metal moments that are too large, or that the real one lacks, and can choose the wrong order."], "structure": {"cell": {"a": 9.351, "b": 2.948, "c": 5.761, "beta": 107.99}, "sites": [["V", "2a", 0, 0, 0], ["Fe", "4i", 0.3288, 0, 0.6682], ["Fe", "4i", 0.3294, 0, 0.161], ["Ir", "2c", 0, 0, 0.5]], "relaxed_in": "r²SCAN", "before_relaxation": {"source": "a calculated one from the Alexandria database", "space_group": "C2/m", "cell": {"a": 9.198, "b": 2.956, "c": 5.773, "beta": 108.41}, "sites": [["V", "2a", 0, 0, 0], ["Fe", "4i", 0.3274, 0, 0.6713], ["Fe", "4i", 0.3297, 0, 0.1574], ["Ir", "2c", 0, 0, 0.5]]}}, "values": {"formation_energy_eV_per_atom": -0.179, "energy_above_hull_meV_per_atom": 32, "cohesive_energy_eV_per_atom": 5.25, "band_gap_eV": 0.0, "states_at_fermi_level_per_eV_per_atom": 0.56, "unenhanced_sommerfeld_coefficient_mJ_per_K2_per_mol_of_atoms": 1.32, "density_g_per_cm3": 10.26, "volume_Å3_per_atom": 12.59, "magnetic_order": "ferrimagnetic", "kind_of_order_is_decided_in_this_method": true, "net_moment_μB_per_formula_unit": 9.57, "formation_energy_with_spin_orbit_eV_per_atom": -0.178, "band_gap_with_spin_orbit_eV": 0.0, "states_at_fermi_level_with_spin_orbit_per_eV_per_atom": 0.57, "dimensions_of_bonding": 3, "is_polar": false, "nearest_neighbours_Å": {"Fe–Fe": 2.47, "V–Fe": 2.55, "Fe–Ir": 2.57}, "neighbours": {"V": "10 Fe (8 at 2.55 and 2 at 2.93 Å), 2 Ir at 2.88 Å and 2 V at 2.95 Å", "Fe1": "8 Fe (4 at 2.50 to 2.52 and 4 at 2.84 to 2.95 Å), 2 V at 2.55 Å and 3 Ir (2 at 2.58 and 1 at 2.92 Å)", "Fe2": "8 Fe (4 at 2.47 to 2.50 and 4 at 2.84 to 2.95 Å), 3 V (2 at 2.55 and 1 at 2.93 Å) and 2 Ir at 2.57 Å", "Ir": "10 Fe (4 at 2.57, 4 at 2.58 and 2 at 2.92 Å), 2 V at 2.88 Å and 2 Ir at 2.95 Å"}, "lowest_mixture_of_other_formulas": [{"formula": "Fe7Ir", "space_group": "Im-3m", "share_of_atoms": 0.381, "formation_energy_eV_per_atom": -0.096, "structure_is_by_analogy": true}, {"formula": "VFe7", "space_group": "I4/mmm", "share_of_atoms": 0.381, "formation_energy_eV_per_atom": -0.08, "structure_is_from": "our own calculations"}, {"formula": "VIr", "space_group": "Cmmm", "share_of_atoms": 0.238, "formation_energy_eV_per_atom": -0.605, "structure_is_from": "the Materials Project"}], "energy_above_that_mixture_meV_per_atom": 32}, "run_times": {"relaxation_and_ground_state": ["The learned potential PET-OMat, first guess at the structure, which DFT may not use (6 atoms): 10 s on 4 vCPUs (AMD EPYC).", "r²SCAN single point (6 atoms, 120 k-points, spin-polarised): 29 s on 4 vCPUs (AMD EPYC).", "r²SCAN relaxation, 3 runs (6 atoms, spin-polarised): from 12 s (540 k-points, 6 steps) to 28 s (525 k-points, 11 steps) on 16 vCPUs (AMD EPYC), summing to 55 s.", "r²SCAN single point, 12 runs (6 atoms, 600 k-points, light settings): from 12 s to 33 s (spin-polarised) on 4 vCPUs (AMD EPYC), summing to 4.9 min.", "r²SCAN single point, 24 runs (spin-polarised): from 8 s (6 atoms, 720 k-points, light settings) to 28 s (12 atoms, 360 k-points, light settings) on 16 vCPUs, summing to 6.7 min.", "r²SCAN single point with band energies, 2 runs (6 atoms, 1,152 k-points, bands at 399 k-points, spin-polarised): 17 to 18 s each on 16 vCPUs (AMD EPYC).", "r²SCAN single point with density of states (6 atoms, 270 k-points, 2,160-point k-mesh for the density of states, spin-polarised): 13 s on 16 vCPUs (AMD EPYC).", "r²SCAN+SOC single point with density of states (6 atoms, 270 k-points, 2,160-point k-mesh for the density of states): 35 s on 16 vCPUs (AMD EPYC).", "Together these used 2.8 vCPU-hours."]}}